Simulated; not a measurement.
{"formula": "MnIn(BO3)2", "space_group": "P-1", "property": "lattice thermal conductivity", "of": {"temperature_K": 300}, "method": {"name": "the phonons' Boltzmann equation with three-phonon, four-phonon and isotope scattering but none by spins, and wave-like tunnelling between branches, on forces from r²SCAN+U", "program": "The DFT code, phono3py 4.13 and FourPhonon 1.3, with our own scripts for the force constants", "known_error": "In our test of r²SCAN near 300 K on 44 crystals that are bonded in three dimensions, it lay typically 13% above single crystals' measured values and 50% above polycrystals', and one in ten was off by a factor of 2. None of those was a metal or a magnet, or held hydrogen."}, "notes": ["The conductivity is a mean over directions, for the perfect lattice as it is at 0 K, whether or not that survives to this temperature.", "The force constants were fitted to the forces in 70 randomly displaced supercells, with Born charges found by perturbation theory with PBEsol+U, on the crystal as relaxed in that, with a U of 3.9 eV on Mn.", "The forces are those of the antiferromagnetic state that was calculated, at 0 K. Heat that the spins carry is left out, and so is their scattering of phonons. That scattering would lower the lattice's part, above all where the spins are disordered. In our test at 300 K, MnF₂, MnO and MnTe, and NiO and Fe₂O₃ with a U, came out at 0.7 to 1.4 times their measured conductivities, but Cr₂O₃ at 3.4 times.", "The strongest bonds set the cubic forces' share, which says little of a loosely held atom.", "The carriers' medians are weighted by the heat that each mode carries, and that of the free path needn't be the product of the other two. These medians follow whichever modes still carry the heat, so more scattering can raise them.", "Branches are counted from the lowest at each wavevector.", "The phonons' mesh has 891 wavevectors, and a listed mode's share of the heat is that of all its equivalent wavevectors together. The modes nearest Γ also stand for the longer waves that the mesh misses, so their shares, and those of the lowest frequencies, depend on the mesh.", "Tunnelling between branches is in the conductivity, and is left out of the shares of the heat and of the medians.", "The crystal is taken as perfectly ordered, and any mixing of its elements on one kind of site, as in a solid solution, would usually lower the conductivity, and greatly if their masses differ widely.", "An element's sites are numbered in the order in which the structure lists them.", "The heat capacity and the diffusivity too are the vibrations' alone.", "Wavevectors q are in the reciprocal axes of the conventional cell.", "The remaining notes are on the crystal's structure and ground state.", "In our tests on oxides, the gap in r²SCAN with a U missed measured ones by 0.5 eV on average, and was about as often too wide as too narrow.", "r²SCAN+U can choose the wrong magnetic order, or give one to a crystal that really has none."], "structure": {"cell": {"a": 4.661, "b": 4.73, "c": 5.626, "alpha": 89.87, "beta": 66.55, "gamma": 62.04}, "sites": [["Mn", "1a", 0, 0, 0], ["In", "1g", 0, 0.5, 0.5], ["B", "2i", 0.4956, 0.7575, 0.2366], ["O", "2i", 0.2042, 0.0363, 0.2335], ["O", "2i", 0.2166, 0.2231, 0.7641], ["O", "2i", 0.4985, 0.4699, 0.2517]], "relaxed_in": "r²SCAN+U (U = 1.7 eV on Mn)", "starting_structure": "a calculated one from the Alexandria database"}, "values": {"conductivity_W_per_m_K": 12, "conductivity_by_axis_W_per_m_K": {"a": 15, "b": 12, "c": 11}, "principal_conductivities_W_per_m_K": [8.3, 12, 15], "isotopically_pure_conductivity_W_per_m_K": 12, "conductivity_in_100_nm_grains_W_per_m_K": 7.4, "conductivity_by_axis_within_one_100_nm_grain_W_per_m_K": {"a": 9.5, "b": 7.8, "c": 6.9}, "frequency_below_which_heat_is_carried_in_100_nm_grains_cm-1": {"50%": 110, "90%": 277}, "percent_of_heat_by_the_lowest_three_branches_in_100_nm_grains": 67, "lattice_thermal_diffusivity_mm2_per_s": 4.4, "isochoric_heat_capacity_MJ_per_m3_K": 2.66, "heat_carriers": {"median_free_path_nm": 45, "median_speed_km_per_s": 3.5, "median_lifetime_ps": 11, "percent_of_heat_capacity_that_carries_half_the_heat": 1.0}, "frequency_below_which_heat_is_carried_cm-1": {"50%": 85, "90%": 234}, "percent_of_heat_by_frequency_cm-1": {"0 to 50": 23, "50 to 100": 37, "100 to 150": 19, "150 to 200": 7, "200 to 250": 6, "250 to 300": 4, "over 300": 5}, "percent_of_heat_by_branch": {"1": 27, "2": 27, "3": 24, "4": 3, "5": 3, "6": 3, "7 to 30": 12}, "modes_that_carry_the_most_heat": [{"branch": 3, "at": "q = (0, 0, 1/9)", "equivalent_wavevectors": 2, "frequency_cm-1": 48, "speed_km_per_s": 6.5, "lifetime_ps": 72, "percent_of_heat": 4.1}, {"branch": 3, "at": "q = (1/11, 0, 0)", "equivalent_wavevectors": 2, "frequency_cm-1": 63, "speed_km_per_s": 8.0, "lifetime_ps": 26, "percent_of_heat": 2.4}, {"branch": 2, "at": "q = (1/11, 0, 1/9)", "equivalent_wavevectors": 2, "frequency_cm-1": 36, "speed_km_per_s": 4.7, "lifetime_ps": 66, "percent_of_heat": 2.2}, {"branch": 3, "at": "q = (1/11, 1/9, 0)", "equivalent_wavevectors": 2, "frequency_cm-1": 76, "speed_km_per_s": 8.4, "lifetime_ps": 16, "percent_of_heat": 1.8}, {"branch": 2, "at": "q = (1/11, 1/9, 0)", "equivalent_wavevectors": 2, "frequency_cm-1": 37, "speed_km_per_s": 4.4, "lifetime_ps": 54, "percent_of_heat": 1.7}, {"branch": 3, "at": "q = (1/11, 0, 1/9)", "equivalent_wavevectors": 2, "frequency_cm-1": 67, "speed_km_per_s": 7.9, "lifetime_ps": 18, "percent_of_heat": 1.6}, {"branch": 1, "at": "q = (1/11, 0, 1/9)", "equivalent_wavevectors": 2, "frequency_cm-1": 29, "speed_km_per_s": 3.5, "lifetime_ps": 80, "percent_of_heat": 1.5}, {"branch": 2, "at": "q = (0, 1/9, 0)", "equivalent_wavevectors": 2, "frequency_cm-1": 38, "speed_km_per_s": 4.4, "lifetime_ps": 47, "percent_of_heat": 1.4}], "heat_capacity_weighted_anharmonic_linewidth_percent_of_frequency": 1.2, "cubic_forces_at_classical_thermal_displacements_percent_of_harmonic": 13, "four_phonon_percent_of_heat_carrying_phonons_scattering": 4, "tunnelling_percent_of_conductivity": 2}, "ground_state": {"method": "r²SCAN+U", "program": "dft", "energy_above_hull_meV_per_atom": 10, "magnetic_order": "antiferromagnetic"}, "notes_on_the_results": {"notes": ["The direction of the lowest principal value lies 35° from the normal to a and c.", "The conductivity would be 4% higher without four-phonon scattering, and unchanged in the relaxation-time approximation.", "Our own correction for the longest sound waves, which phono3py's mesh samples poorly, gives 14% of the conductivity.", "The grains' walls are taken to scatter every phonon. The conductivity in grains includes 0.23 W/(m K) of tunnelling, which was calculated again with the walls' scattering added to the modes' widths. The values by axis within one grain include tunnelling.", "By the fitted force constants, the lowest optical mode at Γ is 157 cm⁻¹, with 55% of its kinetic energy on O (49% on O3) and 34% on In; and the lowest mode of the waves that double the cell, at q = (0, 0, 1/2), is 106 cm⁻¹, moving the atoms mostly along a, with 74% of its kinetic energy on In and 22% on O. A mode can be low because its atoms are heavy, so these shares needn't show which atom is held most loosely.", "A separate calculation of its harmonic spectrum, by frozen waves, found no imaginary mode at its own wavevectors."]}, "run_times": {"this_property": ["Drawing of randomly displaced supercells: 2 s on 4 vCPUs (AMD EPYC).", "r²SCAN+U single point, 74 runs (spin-polarised): from 16 s (60 atoms, 2×2×2 k-mesh) to 82 s (100 atoms, 18 k-points) on 16 vCPUs, summing to 42 min.", "PBEsol+U single point, 4 runs (20 atoms, spin-polarised): from 10 s (30 k-points, light settings) to 16 s (60 k-points) on 4 vCPUs (AMD EPYC), summing to 51 s.", "PBEsol+U single point (20 atoms, 216 k-points, spin-polarised): 19 s on 16 vCPUs (AMD EPYC).", "PBEsol+U search for the lowest filling of the orbitals, 2 runs (20 atoms, 18 k-points, spin-polarised, light settings): 6 to 7 s each on 4 vCPUs (AMD EPYC).", "PBEsol+U relaxation (20 atoms, 60 k-points, spin-polarised, 6 steps): 17 s on 16 vCPUs (AMD EPYC).", "PBEsol+U single point with band energies, 3 runs (20 atoms, 216 k-points, spin-polarised): from 14 s (bands at 45 k-points) to 31 s (bands at 194 k-points) on 16 vCPUs (AMD EPYC), summing to 64 s.", "PBEsol+U DFPT permittivity and Born charges with their ground state (20 atoms, 90 k-points, further k-points of its own for the field's response, spin-polarised): 43 s on 16 vCPUs (AMD EPYC).", "phono3py and FourPhonon, phonon Boltzmann transport with three-phonon scattering and randomly sampled four-phonon processes, after a fit of force constants to given forces (10 atoms, 891 three-phonon q-points): 7.7 min on 16 vCPUs (AMD EPYC).", "Together these used 14 vCPU-hours."]}}